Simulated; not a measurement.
{"formula": "BaCuScS3", "space_group": "Cmcm", "property": "point defect", "of": {"defect": "Mg on Sc's site"}, "method": {"name": "r²SCAN supercell at one k-point, searched from several starting structures in PBEsol, corrected for its size, and set against HSE06's band edges", "program": "VASP 6.6.1, with our DFT code for the band edges and the permittivity, and pydefect 0.10.1 for the correction", "known_error": "Twenty-four acceptors' levels were 0.26 eV from measured ones on average, and mostly too deep; formation energies were 0.5 eV off for Schottky and Frenkel pairs, nearly all in halides, and a like calculation of neutral oxygen vacancies was 0.8 eV off."}, "notes": ["Charges from +1 to −1 were calculated, in a supercell of 60 atoms whose images lie 9.8 Å apart. There, at one mean-value k-point, away from Γ, VASP relaxed eight defect structures with PBEsol, and then, with r²SCAN, the best at each charge that the defect held. A relaxation stops, often at its first step in the second functional, once it is predicted to gain under 4 meV more in the first or 8 meV in the second, and that gain is counted. One that runs out of steps may have up to 50 meV left. The size correction (after Kumagai and Oba) uses a static permittivity of 13.6 to 19.8 by axis.", "Only the nearest neighbours are listed, so longer bonds may be left out.", "The remaining notes are on the crystal's structure and ground state.", "r²SCAN puts Cu's and Ag's filled d levels too high, so such a compound's gap is typically 0.6 to 1.1 eV too narrow, and can close."], "structure": {"cell": {"a": 3.894, "b": 13.446, "c": 9.804}, "sites": [["Ba", "4c", 0, 0.256, 0.25], ["Cu", "4c", 0, 0.5329, 0.25], ["Sc", "4a", 0, 0, 0], ["S", "4c", 0, 0.9375, 0.25], ["S", "8f", 0, 0.3732, 0.5544]], "relaxed_in": "r²SCAN", "starting_structure": "a calculated one from the Materials Project"}, "values": {"host_band_gap_eV": 1.77, "stable_charges": [0, -1], "transition_levels": [{"charges": "0/-1", "above_valence_band_eV": 0.03, "below_conduction_band_eV": 1.74, "kind": "shallow acceptor"}], "formation_energy_with_fermi_level_at_valence_band_top_eV": {"0": 0.71, "-1": 0.74}, "formation_energy_with_fermi_level_in_mid_gap_eV": -0.14, "growth_for_these_energies": {"favours_the_defect": "most", "chemical_potentials_from_elements_at_0_K_eV": {"Mg": -3.08, "Sc": -5.63}, "in_equilibrium_with": ["solid MgS from the Materials Project", "solid BaCuS₂ from the Materials Project"]}}, "ground_state": {"method": "r²SCAN", "program": "our DFT code", "energy_above_hull_meV_per_atom": 0, "magnetic_order": "none"}, "notes_on_the_results": {"notes": ["Aligned by the mean electrostatic potential, HSE06's valence-band top lies 0.56 eV below r²SCAN's, and its conduction-band bottom 0.15 eV above r²SCAN's, whose gap is 1.06 eV with the supercell's settings. Unless it is said below, a deep level stays put while those edges move, so its depth changes by that edge's shift.", "The level (0/−1) is shallow: no deeper state of its hole was found by a search that began in PBEsol, and a hydrogen-like model with a calculated band mass of 0.69 free-electron masses binds it by roughly 0.032 eV.", "At a charge of −1, it has 6 S at 2.58 to 2.70 Å and 4 Cu at 3.21 Å, where Sc had 6 S at 2.59 to 2.64 Å and 4 Cu at 3.16 Å.", "With the Fermi level less than 1.02 eV below the conduction-band bottom its energy is below zero, so it would form until it had pushed the Fermi level back."]}, "run_times": {"this_property": ["Our DFT code, r²SCAN single point (12 atoms, 48 k-points): 8 s on 4 vCPUs (AMD EPYC).", "Our DFT code, HSE06 single point with band energies (12 atoms, 81 k-points, bands at 1 k-point): 2.0 min on 16 vCPUs (AMD EPYC).", "Our DFT code, r²SCAN single point with band energies (12 atoms, 96 k-points, bands at 4 k-points): 14 s on 4 vCPUs (AMD EPYC).", "Our DFT code, r²SCAN DFPT Γ-point phonons, permittivity and Born charges with their ground state (12 atoms, 96 k-points, further k-points of its own for the field's response): 51 s on 16 vCPUs (AMD EPYC).", "pydefect, finite-size charge corrections, 8 runs: 2 to 3 s each on 4 vCPUs, summing to 17 s.", "Its runs, timed or not, include those on the perfect crystal, and any on an element, but not those behind its hull of competing phases."]}}